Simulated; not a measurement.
{"material": "amorphous Ge₅₅Zr₂₈Si₁₇ oxide", "family": "optical oxide films and glasses", "design": {"base": "Ge", "second": "Si", "second_percent": 17, "third": "Zr", "third_percent": 28, "fourth": null, "fourth_percent": 0}, "nominal_atomic_percent": {"Ge": 18.33, "O": 66.67, "Si": 5.67, "Zr": 9.33}, "method": "One cell of this glass, which learned potentials quenched from the melt and DFT then relaxed. One cell's values scatter about the glass's. Springs kept the hot anions from pairing. So fast a quench leaves more disorder than a real glass has, and the composition may really crystallise or unmix. VASP then calculated the cells in r²SCAN+rVV10 at one k-point, without spin. A cell counts as relaxed if no force is over 0.15 eV/Å. A learned potential proposes how the ions follow a strain or a field, and directions in which it slides are pinned. That can leave one cell's modulus a fifth too high. The moduli are Voigt's averages, an upper bound. Neighbours are counted within 1.32 times the cation's usual distance to its three nearest anions, and their means are over the cations. The mean bond length averages each kind of bond's median. The formation energy is from the elements' crystals and molecules, whose runs had their own cutoff and k-meshes, with no correction. The electrons' responses are plain r²SCAN's. The spectrum is of independent electrons on a finer mesh, with the empty bands raised by HSE06's shift. Tauc's line is fitted where α is 30,000 to 200,000 per cm, and no gap is given where it ends well below the cells' lowest transitions. The index is at 633 nm, from ε∞ in a finite field, with that spectrum's dispersion.", "check_against_measurements": {"summary": "Against measurements on dense films and bulk glasses of oxides and oxynitrides, this method's mean error, and its root-mean-square error in a change, were: density 1% low and 5% (45 cases); Young's modulus 18% low and 21% (29 cases); index 1% high and 3% (34 cases); dielectric constant κ 3% low and 37% (76 cases); Tauc gap 13% low and 23% (31 cases, and 1 with no value). Over amorphous materials of all sorts, they were 1% high and 2% for 50 bond lengths, and 1% high and 13% for 53 coordination numbers. No formation energy or thermal conductivity was compared.", "properties": {"density": {"bar": "met", "least_change_taken_as_resolved": "12%"}, "Young's modulus": {"bar": "missed, with an error in a change of 21% (23% among films), against a bar of 11% and 64% for predicting no change", "least_change_taken_as_resolved": "26%"}, "refractive index": {"bar": "missed, with an error in a change of 4.1% among films, against a bar of 3.5% and 19% for predicting no change", "least_change_taken_as_resolved": "7%"}, "dielectric constant κ": {"bar": "missed, with an error in a change of 37% (45% among films), against a bar of 15% and 90% for predicting no change", "least_change_taken_as_resolved": "57%"}, "Tauc gap": {"bar": "missed, with an error in a change of 23%, against a bar of 9% and 39% for predicting no change", "least_change_taken_as_resolved": "26%"}, "mean bond length": {"bar": "missed, with an error in a change of 2.7% among films, against a bar of 2% and 22% for predicting no change", "least_change_taken_as_resolved": "4%"}, "mean coordination number": {"bar": "missed, with an error in a change of 13% (15% among films), against a bar of 10% and 69% for predicting no change", "least_change_taken_as_resolved": "17%"}}}, "atoms_in_the_cell": {"Ge": 19, "O": 68, "Si": 5, "Zr": 10}, "density_g_per_cm3": 4.345, "youngs_modulus_gpa": 66.607, "mean_coordination": 4.794, "mean_bond_length_angstrom": 1.881, "formation_energy_ev_per_atom": -2.424, "static_dielectric_constant": 14.149, "refractive_index": 1.839, "tauc_gap_ev": 4.969, "bulk_modulus_gpa": 58.326, "shear_modulus_gpa": 25.429, "electronic_dielectric_constant": 3.299, "hse06_gap_between_levels_at_gamma_ev": 4.488, "failures": [], "structure_from_the_learned_potential": {"cubic_cell_side_angstrom": 11.193, "positions_angstrom": {"Ge": [[5.01, 3.75, 9.815], [4.89, 1.015, 8.598], [0.823, 3.49, 3.896], [1.096, 0.357, 4.05], [6.746, 4.45, 5.096], [3.384, 5.483, 8.153], [10.231, 4.676, 9.564], [9.279, 4.916, 2.839], [8.39, 3.597, 7.764], [4.794, 8.684, 10.938], [7.248, 10.328, 4.455], [1.388, 6.699, 4.948], [9.817, 1.082, 8.407], [0.054, 7.925, 6.967], [6.713, 4.988, 1.078], [5.033, 1.579, 4.169], [5.684, 2.208, 1.203], [4.47, 6.867, 4.532], [2.468, 0.646, 10.737]], "O": [[1.254, 1.849, 3.207], [3.074, 10.82, 0.78], [3.86, 8.208, 1.13], [8.382, 4.27, 1.348], [1.777, 6.999, 3.139], [5.955, 9.844, 0.371], [8.581, 1.891, 7.432], [0.228, 1.862, 8.254], [5.787, 3.803, 1.96], [1.064, 10.938, 10.039], [8.28, 0.365, 3.742], [7.563, 10.063, 6.128], [0.559, 8.235, 5.28], [7.916, 9.587, 9.054], [10.791, 10.791, 3.516], [3.377, 4.501, 9.761], [0.81, 4.594, 9.12], [5.301, 2.728, 8.413], [5.162, 5.437, 8.308], [6.792, 6.548, 1.727], [0.47, 5.176, 4.893], [5.04, 0.117, 7.075], [3.06, 6.428, 5.5], [7.335, 8.86, 3.55], [4.841, 1.36, 2.437], [2.323, 4.282, 3.345], [9.802, 1.373, 1.77], [4.434, 8.62, 4.733], [5.466, 7.216, 10.259], [6.315, 4.599, 10.606], [4.174, 6.124, 2.942], [10.721, 3.658, 11.041], [2.689, 4.293, 7.145], [2.995, 9.773, 7.337], [1.886, 8.482, 10.166], [6.228, 0.168, 9.335], [9.51, 6.607, 2.584], [5.793, 8.0, 7.701], [1.461, 0.068, 5.769], [2.408, 10.353, 3.647], [4.672, 2.389, 10.971], [8.87, 10.147, 1.609], [0.851, 6.356, 6.971], [5.961, 2.932, 4.727], [2.265, 5.394, 1.023], [9.194, 0.904, 10.078], [0.989, 8.993, 8.03], [0.691, 9.379, 1.062], [7.568, 6.453, 8.876], [1.949, 2.183, 0.118], [9.631, 7.839, 7.459], [3.071, 7.157, 8.299], [10.36, 9.145, 10.134], [5.88, 5.968, 5.087], [3.163, 0.897, 9.087], [8.096, 8.362, 0.038], [10.355, 10.806, 7.647], [8.253, 4.551, 4.211], [0.498, 2.828, 5.512], [5.633, 11.082, 4.484], [4.062, 9.377, 9.473], [10.668, 3.886, 2.774], [7.188, 4.314, 6.793], [10.065, 6.245, 10.206], [3.588, 1.242, 5.027], [7.216, 1.535, 0.653], [9.911, 4.536, 7.67], [8.647, 3.657, 9.559]], "Si": [[2.697, 8.689, 8.682], [6.023, 6.801, 8.775], [0.627, 9.399, 10.634], [9.475, 0.06, 2.663], [2.646, 5.676, 2.566]], "Zr": [[9.036, 7.767, 9.395], [8.193, 7.999, 1.981], [3.666, 10.406, 5.506], [1.115, 11.153, 7.731], [7.711, 10.426, 10.891], [1.61, 4.039, 10.932], [2.428, 9.259, 1.926], [0.686, 4.265, 6.886], [9.105, 2.431, 0.318], [6.464, 9.859, 7.726]]}}, "structure_relaxed_by_dft": {"cubic_cell_side_angstrom": 11.04, "positions_angstrom": {"Ge": [[4.868, 3.819, 9.367], [4.813, 1.053, 8.664], [0.923, 3.381, 3.612], [1.055, 0.637, 4.177], [6.701, 4.459, 4.937], [3.166, 5.639, 7.454], [10.126, 4.541, 9.313], [9.157, 4.865, 2.704], [8.264, 3.5, 7.538], [4.809, 8.51, 10.938], [7.019, 10.277, 4.416], [1.443, 6.408, 4.997], [9.617, 0.983, 8.171], [0.143, 7.633, 6.988], [6.527, 4.91, 0.898], [4.806, 1.707, 4.024], [5.536, 2.072, 0.996], [4.609, 6.902, 4.549], [2.398, 0.847, 10.635]], "O": [[1.348, 1.784, 2.874], [3.11, 10.819, 0.738], [3.854, 8.155, 1.306], [8.214, 4.215, 1.25], [1.851, 6.814, 3.299], [6.006, 9.639, 0.514], [8.398, 1.785, 7.185], [0.177, 1.837, 7.91], [5.506, 3.72, 1.664], [0.906, 10.995, 10.044], [8.056, 0.454, 3.698], [7.366, 9.952, 6.075], [0.614, 7.949, 5.311], [7.797, 9.383, 8.905], [10.59, 10.829, 3.723], [3.264, 4.355, 9.669], [0.816, 4.36, 8.871], [5.26, 2.671, 8.101], [4.938, 5.353, 8.076], [6.627, 6.412, 1.687], [0.626, 4.812, 4.897], [4.875, 0.122, 7.092], [3.255, 6.282, 5.663], [6.996, 8.791, 3.531], [4.71, 1.313, 2.318], [2.465, 4.174, 3.187], [9.677, 1.374, 1.768], [4.354, 8.599, 4.808], [5.377, 7.014, 10.188], [6.247, 4.452, 10.262], [4.264, 6.066, 3.042], [10.572, 3.591, 10.836], [2.691, 4.022, 6.994], [2.889, 9.592, 7.391], [1.857, 8.61, 10.264], [6.188, 0.131, 9.264], [9.325, 6.578, 2.599], [5.576, 7.832, 7.57], [1.501, 0.052, 5.843], [2.355, 10.343, 3.702], [4.651, 2.114, 10.497], [8.788, 9.976, 1.696], [1.107, 6.074, 6.924], [5.659, 3.153, 4.469], [2.352, 5.594, 1.003], [9.081, 0.886, 9.87], [0.934, 8.711, 8.12], [0.613, 9.492, 1.257], [7.425, 6.353, 8.727], [1.975, 2.367, 0.247], [9.545, 7.483, 7.346], [2.979, 6.995, 8.514], [10.116, 9.137, 10.134], [6.095, 6.107, 5.006], [2.998, 0.883, 8.931], [8.006, 8.152, 0.054], [10.207, 10.519, 7.566], [8.235, 4.331, 4.101], [0.526, 2.386, 5.122], [5.437, 0.053, 4.482], [4.098, 9.221, 9.467], [10.642, 3.975, 2.543], [7.033, 4.252, 6.644], [10.083, 6.126, 9.984], [3.395, 1.411, 4.969], [7.136, 1.442, 0.613], [9.823, 4.375, 7.372], [8.531, 3.584, 9.312]], "Si": [[2.679, 8.565, 8.767], [5.856, 6.66, 8.652], [0.517, 9.464, 10.68], [9.339, 0.106, 2.728], [2.763, 5.644, 2.548]], "Zr": [[8.918, 7.606, 9.287], [7.954, 7.926, 2.011], [3.57, 10.395, 5.531], [1.137, 10.865, 7.762], [7.715, 10.269, 10.739], [1.641, 4.203, 10.788], [2.448, 9.389, 1.947], [0.739, 3.697, 6.799], [9.005, 2.4, 0.283], [6.269, 9.696, 7.669]]}}, "run_times": ["melt and quench on the learned potential PET-MAD-S 1.6 (with VASP's single points, to correct its pressure), 6 runs (99 to 102 atoms): 6,003 to 13,571 s each on 4 vCPUs (AMD EPYC).", "r²SCAN+rVV10 relaxation in VASP, 6 runs (99 to 102 atoms): 756 to 1,842 s each on 16 vCPUs (AMD EPYC, Intel Xeon).", "r²SCAN response to a field in VASP, 4 runs (99 to 102 atoms): 1,855 to 2,905 s each on 16 vCPUs (AMD EPYC, Intel Xeon).", "r²SCAN+rVV10 force constants in VASP, 4 runs (99 to 102 atoms): 1,032 to 1,454 s each on 16 vCPUs (AMD EPYC).", "r²SCAN+rVV10 elastic constants in VASP, 6 runs (99 to 102 atoms): 1,416 to 2,978 s each on 16 vCPUs (AMD EPYC, Intel Xeon).", "HSE06 levels in VASP, 4 runs (99 to 102 atoms): 261 to 354 s each on 16 vCPUs (AMD EPYC, Intel Xeon).", "r²SCAN optical spectrum in VASP, 4 runs (99 to 102 atoms): 711 to 1,590 s each on 16 vCPUs (AMD EPYC, Intel Xeon).", "r²SCAN response to a field in VASP (again, by damped steps, as the Born charges had missed their sum rule), 3 runs (99 to 102 atoms): 1,853 to 3,643 s each on 16 vCPUs (AMD EPYC, Intel Xeon)."]}